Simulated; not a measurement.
{"material": "amorphous SiO₂/largely crystalline HfO₂ with an oxide layer of 75% B and 25% Hg", "family": "dipole layers between amorphous silica and largely crystalline hafnia", "design": {"dopant": "Hg", "codopant": "B", "share": 75}, "added_cations_1e14_per_cm2": {"B": 5.44, "Hg": 1.81}, "method": "Learned potentials made this structure. NEP89 quenched the two films, and PET-MAD relaxed them, and then, with every mass set to 25 u, melted the middle of the stack at 5000 K, held it at 3200 K for 4.5 ps, cooled it to 1400 K in 9 ps and then to 100 K, and relaxed it. r²SCAN at 500 eV (PAW, Γ point, dipole correction) then relaxed it for up to 12 steps, towards 0.12 eV/Å. Atoms tagged 0 stayed where the potentials put them, and those tagged 2 moved as one body. The undoped stacks' and crystalline oxides' values were calculated beforehand in the DFT code, with the same PAW files. A threshold shift is the vacuum step of a blank, which is the same stack with a layer of HfO₂, less this stack's.", "check_against_measurements": "This method missed its check: for six elements, differences between mean shifts were 0.32 V off, where 0.25 was allowed and predicting no change gives 0.44. That supports a large change's direction, and not its size. The other quantities are unchecked. No measured shift was compared for B. No measured shift was compared for Hg.", "limits": "There is no silicon channel, gate metal or fixed charge, and the layer was put at the interface by hand. The potentials have no explicit long-range electrostatics. PET-MAD's energies favour large dipoles more than r²SCAN's do, so it probably exaggerates differences between layers. The slab's free faces can set its gap. The melt's height is fixed by an assumed volume for each oxide, which the added thickness mostly repeats.", "note": "This is one small glass. Its step scatters from glass to glass by 0.6 to 1.2 V, depending on the layer, so only the mean of many is a prediction. A state's shares are as the DFT code divides it among the atoms, and another division would give other shares.", "zero_of_the_shifts": "The blank only adds HfO₂ to HfO₂, which should shift nothing, yet its vacuum step lies 0.26 ± 0.05 V from that of the stack with no layer, for an unknown cause. So the zero of these shifts is unsure by about that much, and those from the blank were mostly more negative than the measured ones.", "threshold_shift_of_all_cells_V": {"mean": -0.563, "standard_error": 0.1, "cells": 96, "mean_from_the_stack_with_no_layer": -0.303}, "r2SCAN": {"vacuum_step_hafnia_less_silica_eV": -1.24, "slab_gap_eV": 3.411, "highest_filled_state_shares": {"Si": 0.01, "O": 0.78, "Hf": 0.03, "B": 0.01, "Hg": 0.17}, "lowest_empty_state_shares": {"Si": 0.02, "O": 0.51, "Hf": 0.07, "B": 0.03, "Hg": 0.37}, "threshold_shift_V": -0.179, "largest_force_left_eV_per_angstrom": 0.213, "dopants": {"B": {"effective_coordination_number": 2.94, "oxygen_bond_angstrom": 1.375, "share_of_its_oxygens_on_Si": 0.33, "share_of_its_oxygens_on_Hf": 0.67}, "Hg": {"effective_coordination_number": 2.89, "oxygen_bond_angstrom": 2.162, "share_of_its_oxygens_on_Si": 0.33, "share_of_its_oxygens_on_Hf": 0.67}}, "Si_O_Si_bridges": 41, "oxygens_on_one_Si": 14, "O_O_bonds": 0}, "structure_from_the_learned_potentials": {"cell_angstrom": [10.5, 10.5, 29.0], "elements": "Si O O Si Si Si Si O O Si Si O Si O O O O O O Si O O Si O O O O Si O Si O Si O O O O O O Si O O O Si O Si O Si Si O Si O Si Si O O Si O O O O O O O Si O Si O O O O O O O O O Hf Hf Hf O O O Hf O Hf O Hf O Hf Hf Hf O O O Hf O O Hf Hf O O Hf Hf O O O Hf O O Hf O O Hf O O O O O Hf Hf O O Hf O O Hf O O Hf Hf O O O O O O O O O O O Hf O O O B O O Hg B O O O B O O B Hg B O O O O B", "tags": "0001100000110101011101100110010111110111010011111000110111100100101010101212122222122221221121121121212111221112112121221122122221112112112111221111111111111111111", "positions_angstrom": [[0.76, 0.581, 6.088], [4.452, 4.374, 8.254], [8.65, 3.185, 6.977], [4.654, 5.72, 12.42], [9.56, 4.586, 10.855], [4.683, 7.5, 6.787], [5.706, 1.906, 6.18], [0.191, 9.733, 6.795], [2.17, 0.05, 5.435], [8.631, 1.666, 6.388], [6.047, 8.652, 10.111], [4.662, 7.953, 10.53], [9.533, 9.768, 7.937], [9.22, 6.715, 13.634], [4.379, 6.017, 6.175], [1.031, 7.086, 12.091], [1.183, 1.844, 7.013], [1.396, 1.464, 10.435], [8.802, 3.344, 11.672], [9.075, 1.826, 12.243], [5.341, 3.475, 5.916], [5.734, 9.972, 9.2], [6.525, 4.283, 14.484], [3.704, 10.429, 7.69], [3.813, 7.754, 8.143], [0.606, 4.588, 11.431], [8.95, 6.044, 11.312], [9.352, 4.511, 7.581], [2.787, 3.875, 6.277], [1.43, 5.553, 12.447], [4.206, 8.718, 5.797], [6.357, 8.501, 17.872], [10.42, 9.905, 9.268], [5.918, 4.956, 15.886], [5.408, 9.858, 18.097], [7.212, 9.049, 14.084], [7.197, 1.58, 5.638], [7.884, 0.69, 12.769], [3.976, 4.786, 9.805], [6.975, 7.445, 9.453], [8.646, 0.603, 7.63], [5.08, 5.39, 10.85], [1.56, 3.396, 7.224], [2.054, 3.38, 8.77], [3.37, 7.557, 9.661], [3.029, 5.329, 12.521], [1.669, 8.567, 11.836], [2.605, 2.39, 9.942], [2.232, 8.502, 10.298], [7.62, 7.162, 7.936], [9.89, 1.242, 5.395], [4.726, 0.668, 8.721], [7.682, 9.453, 12.59], [3.397, 3.555, 10.718], [8.622, 8.436, 7.933], [0.292, 0.282, 10.547], [6.554, 9.353, 11.473], [3.836, 1.337, 9.83], [5.723, 4.793, 13.193], [9.582, 4.357, 9.177], [0.354, 4.46, 6.946], [0.643, 9.804, 11.768], [4.675, 0.869, 5.461], [4.265, 4.461, 6.63], [9.432, 1.046, 10.894], [3.661, 10.243, 6.065], [2.886, 6.008, 9.726], [8.454, 5.859, 7.352], [2.607, 8.892, 13.084], [5.608, 1.663, 7.797], [5.868, 2.8, 14.705], [6.298, 7.531, 7.049], [9.902, 4.839, 19.82], [6.587, 1.47, 23.603], [4.689, 1.422, 19.823], [5.149, 1.469, 22.077], [6.179, 1.392, 18.165], [10.405, 4.965, 22.073], [6.262, 10.218, 21.79], [9.032, 4.964, 23.541], [3.736, 6.725, 21.598], [10.399, 1.469, 22.074], [2.342, 8.793, 16.165], [5.147, 8.471, 22.083], [3.734, 10.222, 21.595], [7.735, 10.218, 23.175], [8.994, 3.209, 21.59], [3.875, 6.713, 19.456], [7.737, 6.717, 23.175], [7.738, 3.214, 23.173], [2.821, 8.26, 18.502], [5.442, 7.12, 17.98], [3.776, 8.474, 23.555], [9.492, 5.617, 15.276], [7.654, 1.139, 19.623], [8.988, 6.719, 21.591], [3.845, 10.1, 19.451], [9.035, 10.12, 19.453], [1.335, 8.47, 23.602], [6.881, 3.299, 18.655], [2.485, 6.719, 23.18], [8.754, 2.956, 19.578], [6.27, 3.218, 21.782], [10.134, 10.314, 17.837], [7.002, 8.447, 16.343], [3.379, 3.634, 19.444], [1.021, 3.217, 21.782], [6.593, 4.965, 23.603], [0.822, 1.37, 17.552], [2.443, 5.33, 19.571], [4.319, 4.396, 17.764], [2.486, 3.217, 23.176], [7.675, 8.721, 18.796], [4.797, 8.466, 20.095], [1.014, 6.719, 21.789], [8.444, 4.706, 17.048], [1.012, 10.22, 21.789], [9.349, 6.652, 19.145], [2.482, 10.22, 23.179], [9.028, 8.469, 23.546], [7.541, 6.1, 19.175], [4.357, 3.425, 15.997], [3.778, 1.47, 23.551], [3.743, 3.216, 21.594], [6.352, 5.123, 17.984], [6.262, 6.72, 21.792], [1.341, 4.966, 23.602], [10.399, 8.47, 22.075], [5.154, 4.966, 22.078], [9.721, 6.948, 16.959], [9.833, 10.247, 14.517], [10.107, 8.392, 19.951], [8.984, 10.22, 21.588], [5.084, 5.084, 19.941], [4.6, 1.821, 17.011], [6.588, 8.468, 23.605], [2.388, 10.426, 17.969], [8.76, 8.367, 12.041], [1.335, 1.472, 23.604], [10.17, 1.47, 19.946], [3.494, 7.998, 14.578], [0.032, 4.174, 16.15], [3.781, 4.968, 23.547], [9.028, 1.464, 23.548], [9.531, 3.857, 16.996], [7.522, 0.901, 16.874], [8.106, 4.416, 14.427], [7.479, 1.058, 14.895], [2.451, 9.097, 17.449], [10.111, 1.859, 13.498], [4.716, 7.115, 13.191], [2.644, 3.827, 15.111], [10.451, 0.963, 14.559], [5.067, 9.048, 15.151], [2.843, 6.199, 15.236], [6.382, 8.826, 15.175], [9.903, 8.772, 15.946], [9.002, 7.017, 12.336], [2.064, 2.556, 18.547], [0.749, 1.362, 15.581], [9.652, 2.722, 17.752], [0.996, 5.265, 14.042], [2.209, 5.076, 14.847]]}, "structure_after_r2SCAN": {"cell_angstrom": [10.5, 10.5, 29.0], "elements": "Si O O Si Si Si Si O O Si Si O Si O O O O O O Si O O Si O O O O Si O Si O Si O O O O O O Si O O O Si O Si O Si Si O Si O Si Si O O Si O O O O O O O Si O Si O O O O O O O O O Hf Hf Hf O O O Hf O Hf O Hf O Hf Hf Hf O O O Hf O O Hf Hf O O Hf Hf O O O Hf O O Hf O O Hf O O O O O Hf Hf O O Hf O O Hf O O Hf Hf O O O O O O O O O O O Hf O O O B O O Hg B O O O B O O B Hg B O O O O B", "tags": "0001100000110101011101100110010111110111010011111000110111100100101010101212122222122221221121121121212111221112112121221122122221112112112111221111111111111111111", "positions_angstrom": [[0.76, 0.581, 6.088], [4.452, 4.374, 8.254], [8.65, 3.185, 6.977], [4.719, 5.648, 12.333], [9.558, 4.533, 10.843], [4.683, 7.5, 6.787], [5.706, 1.906, 6.18], [0.191, 9.733, 6.795], [2.17, 0.05, 5.435], [8.631, 1.666, 6.388], [6.033, 8.629, 10.105], [4.643, 7.931, 10.537], [9.533, 9.768, 7.937], [9.246, 6.599, 13.596], [4.379, 6.017, 6.175], [0.943, 7.043, 12.013], [1.183, 1.844, 7.013], [1.411, 1.446, 10.43], [8.821, 3.272, 11.637], [9.06, 1.74, 12.199], [5.341, 3.475, 5.916], [5.712, 9.957, 9.202], [6.579, 4.005, 14.241], [3.704, 10.429, 7.69], [3.813, 7.754, 8.143], [0.617, 4.538, 11.394], [8.933, 5.98, 11.288], [9.352, 4.511, 7.581], [2.787, 3.875, 6.277], [1.44, 5.539, 12.369], [4.206, 8.718, 5.797], [6.329, 8.018, 17.64], [10.446, 9.87, 9.254], [5.969, 4.518, 15.696], [5.386, 9.375, 17.87], [7.176, 8.998, 14.024], [7.197, 1.58, 5.638], [7.883, 0.628, 12.693], [3.967, 4.769, 9.782], [6.96, 7.426, 9.44], [8.646, 0.603, 7.63], [5.126, 5.362, 10.761], [1.56, 3.396, 7.224], [2.054, 3.38, 8.77], [3.365, 7.534, 9.648], [3.056, 5.458, 12.398], [1.652, 8.498, 11.784], [2.605, 2.387, 9.943], [2.201, 8.461, 10.246], [7.62, 7.162, 7.936], [9.89, 1.242, 5.395], [4.726, 0.668, 8.721], [7.721, 9.42, 12.561], [3.382, 3.561, 10.726], [8.622, 8.436, 7.933], [0.321, 0.251, 10.532], [6.587, 9.296, 11.448], [3.849, 1.356, 9.825], [5.622, 4.538, 13.073], [9.582, 4.357, 9.177], [0.354, 4.46, 6.946], [0.694, 9.789, 11.764], [4.675, 0.869, 5.461], [4.265, 4.461, 6.63], [9.448, 0.997, 10.837], [3.661, 10.243, 6.065], [2.88, 5.986, 9.698], [8.454, 5.859, 7.352], [2.675, 8.673, 12.991], [5.608, 1.663, 7.797], [5.984, 2.471, 14.325], [6.298, 7.531, 7.049], [9.921, 4.357, 19.569], [6.612, 0.972, 23.334], [4.723, 0.928, 19.546], [5.173, 0.971, 21.808], [6.217, 0.891, 17.953], [10.429, 4.466, 21.804], [6.286, 9.72, 21.522], [9.056, 4.465, 23.272], [3.76, 6.226, 21.329], [10.424, 0.97, 21.805], [2.244, 8.375, 15.964], [5.171, 7.972, 21.814], [3.758, 9.724, 21.326], [7.759, 9.719, 22.906], [9.018, 2.71, 21.321], [3.852, 6.224, 19.19], [7.762, 6.218, 22.907], [7.762, 2.715, 22.904], [2.774, 7.756, 18.269], [5.421, 6.636, 17.744], [3.8, 7.976, 23.286], [9.562, 5.35, 15.131], [7.667, 0.694, 19.461], [9.012, 6.22, 21.322], [3.844, 9.607, 19.207], [9.0, 9.629, 19.179], [1.36, 7.971, 23.333], [6.928, 2.806, 18.365], [2.509, 6.22, 22.911], [8.78, 2.48, 19.313], [6.295, 2.719, 21.513], [10.186, 9.799, 17.629], [6.923, 7.932, 16.1], [3.436, 3.141, 19.196], [1.045, 2.718, 21.513], [6.617, 4.467, 23.334], [0.798, 0.919, 17.412], [2.47, 4.8, 19.365], [4.316, 3.935, 17.488], [2.511, 2.718, 22.908], [7.633, 8.238, 18.578], [4.784, 7.963, 19.834], [1.038, 6.22, 21.52], [8.507, 4.334, 16.856], [1.036, 9.721, 21.52], [9.342, 6.174, 18.923], [2.507, 9.722, 22.91], [9.052, 7.97, 23.277], [7.533, 5.637, 18.967], [4.403, 3.046, 15.695], [3.802, 0.971, 23.283], [3.767, 2.717, 21.325], [6.372, 4.65, 17.779], [6.287, 6.221, 21.523], [1.365, 4.468, 23.334], [10.423, 7.971, 21.806], [5.178, 4.468, 21.81], [9.706, 6.634, 16.766], [9.716, 10.048, 14.337], [10.102, 7.921, 19.696], [9.008, 9.721, 21.32], [5.113, 4.596, 19.667], [4.796, 1.418, 16.643], [6.612, 7.97, 23.336], [2.367, 9.945, 17.792], [8.789, 8.301, 12.036], [1.359, 0.974, 23.335], [10.211, 0.994, 19.632], [3.564, 7.754, 14.462], [0.115, 3.862, 15.962], [3.805, 4.469, 23.278], [9.052, 0.965, 23.279], [9.605, 3.492, 16.77], [7.633, 0.122, 16.841], [8.146, 4.219, 14.198], [7.385, 0.952, 14.988], [2.384, 8.631, 17.256], [10.118, 1.709, 13.442], [4.955, 6.987, 13.162], [2.698, 3.546, 14.818], [10.415, 0.719, 14.423], [5.033, 8.914, 15.078], [3.085, 5.876, 15.124], [6.341, 8.593, 15.035], [9.815, 8.504, 15.722], [9.017, 6.952, 12.309], [2.147, 2.039, 18.318], [0.771, 0.993, 15.445], [9.675, 2.311, 17.47], [1.092, 5.193, 13.972], [2.334, 4.844, 14.701]]}, "run_times": ["melt and quench of 2 cells with the learned potential PET-MAD, 64 runs (163 atoms): 2,008 to 6,392 s each on 4 vCPUs (AMD EPYC, Intel Xeon).", "r²SCAN relaxation, 120 runs (163 atoms): 135 to 1,587 s each on 16 vCPUs (AMD EPYC, Intel Xeon).", "HSE06 single point, 3 runs (163 atoms): 745 to 1,022 s each on 16 vCPUs (Intel Xeon)."]}